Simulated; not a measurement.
{"conductor": "Pt2Al3 (space group P-3m1)", "space_group": "P-3m1 (164)", "shape": "a free-standing wire along [0001]", "atoms_in_the_bare_cut's_repeat": "Al6Pt4", "nominal_diameter_nm_at_r²SCAN's_lattice": 0.62, "series": ["The wires of Pt2Al3 (space group P-3m1) along [0001]"], "about": "The ballistic conductance counts the channels that are open along the current, with the atoms at rest. It's the most that this perfect periodic structure could pass, with ideal contacts, and isn't a resistivity: a real line conducts far less once it's longer than a mean free path, and roughness can scatter its surface's states most.", "method": "Plane-wave PAW DFT in VASP, in r²SCAN, PBEsol, RPBE and PBEsol+SOC, at 450 eV, with the datasets Al and Pt, about 11 Å of vacuum and no dipole correction. The structure is r²SCAN's, and in PBEsol and RPBE it's scaled evenly to that method's own bulk volume, without being relaxed again. PBEsol+SOC adds spin–orbit coupling to PBEsol's converged potential, without further self-consistency. The self-consistent run, which gives the work function, has a Gaussian smearing of 0.06 eV, and k-points that span 60 Å or more. In its fixed potential we took the bands and their slopes at 61 k-points in r²SCAN, on a mesh that is 9 times as fine near the Fermi level. Our own script then continued each level linearly across its cell of that mesh, found the chemical potential at 300 K, and averaged the number of open channels over the electrons' energies. The bulk's values are calculated likewise, along the same direction. The nominal diameter and cross-section are those of a cylinder that holds the conductor's atoms at the bulk's mean volume for an atom. The excess energy is at 0 K, over as much of the bulk crystal as its atoms make. 1 fΩ m² is 10⁻¹⁵ Ω m², and one quantum is 77.5 µS.", "structure_found_by": "Of the round cuts of about this diameter through the crystal, we took the one that breaks the fewest bonds for its girth and keeps near the formula, by a count of bonds and not by DFT. It keeps r²SCAN's bulk lattice along its axis, in the shortest repeat. PBEsol relaxed all its atoms, both as cut and from a shaken start with no symmetry. The shaken one ended no lower, to within 5 meV, so r²SCAN then relaxed the other. Longer repeats and other packings weren't searched, so it needn't be the lowest form, and a real wire might reconstruct or break up. r²SCAN's relaxation has 0.1 eV of smearing, and k-points that span 80 Å or more. With those it also tried a start with parallel moments and one with mixed signs. No moment of 0.1 μB stayed that lowers the cell by 3 meV, so the final runs start with no spin. r²SCAN was also searched again with its final run's settings, from parallel and mixed moments, and the lowest settled state is taken if it's over 3 meV lower, in that method alone and with no further relaxation.", "tests": "Our sums gave free electrons' exact conductance within 1% in one, two and three dimensions, but they can miscount at a node or a small gap, usually upwards, unless the mesh there is very fine. Several metals' bulk conductances are within about 1% of those that a second code, our DFT code, gave by another method, and CoSi's and CuAl2's within 3%. A finer mesh moved most tested bulks' by at most about 1%. In six wires, of Cu, Ru, Mo, NiAl, CoSi and NbAs, a cutoff of 600 eV, 5 Å more vacuum or denser k-points in the self-consistent run moved r²SCAN's conductance by at most 1.3%, its excess energy by 0.2% and its work function by 0.09 eV (2%). Two other settings matter more. ", "lab_check": "The conductance hasn't been checked against measurements. The work functions missed our check, on 24 clean faces of ten elements, in films of 1.5 nm or more, against Derry, Kern and Worth's recommended values (as arXiv:1902.07811 quotes them). On average r²SCAN's were 0.28 eV (5.9%) off, PBEsol's 0.20 eV (4.2%) and RPBE's 0.41 eV (8.7%), mostly too low, where our mark was 5%. Their changes between faces were 38 to 43% off, against a mark of 35%, though about 89% had the right sign.", "doubts": ["Some of these results are doubtful; see the notes after them."], "results": {"r²SCAN": {"ballistic_conductance_along": {"[0001]": {"in_quanta_of_2e2_over_h": 0.0824, "per_area_of_the_cross_section_per_fOhm_m2": 0.0208, "the_bulk's_per_fOhm_m2": 0.32, "over_the_bulk's": 0.0649, "quanta_with_the_chemical_potential_shifted_by_eV": {"-0.2": 2.03, "-0.1": 1.2, "+0.1": 0.523, "+0.2": 1.1}, "conductivity_over_the_bulk's_if_all_states_had_one_lifetime": 0.0288}}, "gap_eV": 0.19, "density_of_states_at_the_chemical_potential_per_eV_and_atom_of_the_conductor": 0.0271, "the_bulk's_density_of_states": 0.167, "work_function_eV": 4.39, "excess_energy_eV_per_atom": 1.146, "excess_energy_per_nominal_surface_J_m2": 1.8}, "PBEsol": {"lengths_scaled_by": 0.9989, "ballistic_conductance_along": {"[0001]": {"in_quanta_of_2e2_over_h": 0.117, "per_area_of_the_cross_section_per_fOhm_m2": 0.0295, "the_bulk's_per_fOhm_m2": 0.33, "over_the_bulk's": 0.0895, "quanta_with_the_chemical_potential_shifted_by_eV": {"-0.2": 2.4, "-0.1": 1.38, "+0.1": 0.59, "+0.2": 1.12}, "conductivity_over_the_bulk's_if_all_states_had_one_lifetime": 0.0434}}, "gap_eV": 0.17, "density_of_states_at_the_chemical_potential_per_eV_and_atom_of_the_conductor": 0.0383, "the_bulk's_density_of_states": 0.176, "work_function_eV": 4.39, "excess_energy_eV_per_atom": 1.174, "excess_energy_per_nominal_surface_J_m2": 1.85}, "RPBE": {"lengths_scaled_by": 1.0132, "ballistic_conductance_along": {"[0001]": {"in_quanta_of_2e2_over_h": 0.0799, "per_area_of_the_cross_section_per_fOhm_m2": 0.0197, "the_bulk's_per_fOhm_m2": 0.323, "over_the_bulk's": 0.0609, "quanta_with_the_chemical_potential_shifted_by_eV": {"-0.2": 2.09, "-0.1": 1.2, "+0.1": 0.489, "+0.2": 1.32}, "conductivity_over_the_bulk's_if_all_states_had_one_lifetime": 0.031}}, "gap_eV": 0.19, "density_of_states_at_the_chemical_potential_per_eV_and_atom_of_the_conductor": 0.0258, "the_bulk's_density_of_states": 0.181, "work_function_eV": 4.25, "excess_energy_eV_per_atom": 0.92, "excess_energy_per_nominal_surface_J_m2": 1.41}, "PBEsol+SOC": {"lengths_scaled_by": 0.9989, "ballistic_conductance_along": {"[0001]": {"in_quanta_of_2e2_over_h": 0.0832, "per_area_of_the_cross_section_per_fOhm_m2": 0.0211, "the_bulk's_per_fOhm_m2": 0.304, "over_the_bulk's": 0.0692, "quanta_with_the_chemical_potential_shifted_by_eV": {"-0.2": 2.34, "-0.1": 1.02, "+0.1": 0.718, "+0.2": 1.11}, "conductivity_over_the_bulk's_if_all_states_had_one_lifetime": 0.0269}}, "gap_eV": 0.17, "density_of_states_at_the_chemical_potential_per_eV_and_atom_of_the_conductor": 0.033, "the_bulk's_density_of_states": 0.178}}, "agreement_on_the_conductance_per_area": {"[0001]": {"range_across_methods_as_percent_of_their_mean": 43, "it_is": "below the bulk's in every method"}}, "inside_the_wire": {"about": "In r²SCAN.", "a_bond_joins_atoms_of_the_ideal_cut_within_A": 3.09, "percent_of_the_bulk's_bonds_lost": 43, "mean_change_in_a_bond's_length_percent": -1.3, "widest_distance_across_between_nuclei_A": 4.8, "percent_of_atoms_that_lost_a_bond": 100}, "structure_in_r²SCAN": {"repeat_A": [[5.1892, 0.0, 0.0]], "currents'_directions": {"[0001]": [1.0, 0.0, 0.0]}, "atoms_A": [["Al", 1.636, 4.425, 7.203], ["Pt", 4.139, 4.53, 7.263], ["Al", 3.424, 2.447, 6.06], ["Pt", 0.924, 2.279, 5.963], ["Al", 0.301, 4.173, 4.652], ["Al", 0.301, 2.089, 8.259], ["Al", 3.262, 6.139, 5.684], ["Pt", 0.786, 6.174, 5.736], ["Al", 3.262, 3.966, 9.445], ["Pt", 0.786, 4.029, 9.45]]}, "notes_on_the_results": {"doubts": ["In r²SCAN, PBEsol, RPBE and PBEsol+SOC it has a gap, so only thermal carriers conduct, and their number is very unsure, as these functionals usually underestimate gaps. The work function is then counted from within that gap."]}, "run_times": ["r²SCAN relaxation of a bulk crystal, in VASP, 2 runs (5 atoms): 61 to 203 s each on 16 vCPUs (AMD EPYC, Intel Xeon).", "r²SCAN bands of a bulk crystal, in VASP (5 atoms): 246 s on 32 vCPUs (AMD EPYC).", "PBEsol relaxation of a bulk crystal, in VASP, 2 runs (5 atoms): 23 to 69 s each on 16 vCPUs (AMD EPYC).", "PBEsol bands of a bulk crystal, in VASP (5 atoms): 150 s on 32 vCPUs (Intel Xeon).", "RPBE relaxation of a bulk crystal, in VASP, 2 runs (5 atoms): 21 to 86 s each on 16 vCPUs (AMD EPYC).", "RPBE bands of a bulk crystal, in VASP (5 atoms): 104 s on 32 vCPUs (AMD EPYC).", "PBEsol bands with spin–orbit coupling of a bulk crystal, in VASP (5 atoms): 819 s on 32 vCPUs (AMD EPYC).", "PBEsol relaxation of a wire, in VASP, 2 runs (10 atoms): 114 to 123 s each on 16 vCPUs (AMD EPYC, Intel Xeon).", "r²SCAN relaxation of a wire, in VASP (10 atoms): 238 s on 16 vCPUs (AMD EPYC).", "r²SCAN single point of a wire, in VASP, 4 runs (10 atoms): 149 to 293 s each on 16 vCPUs (AMD EPYC, Intel Xeon).", "r²SCAN bands of a wire, in VASP (10 atoms): 462 s on 16 vCPUs (AMD EPYC).", "r²SCAN single point of a bulk crystal, in VASP (5 atoms): 96 s on 16 vCPUs (Intel Xeon).", "PBEsol bands of a wire, in VASP (10 atoms): 263 s on 16 vCPUs (Intel Xeon).", "PBEsol single point of a bulk crystal, in VASP (5 atoms): 123 s on 16 vCPUs (AMD EPYC).", "RPBE bands of a wire, in VASP (10 atoms): 135 s on 32 vCPUs (AMD EPYC).", "RPBE single point of a bulk crystal, in VASP (5 atoms): 59 s on 16 vCPUs (AMD EPYC).", "PBEsol bands with spin–orbit coupling of a wire, in VASP (10 atoms): 964 s on 16 vCPUs (AMD EPYC)."]}